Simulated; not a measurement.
{"formula": "Rb2AgPbCl6", "space_group": "P2_1/c", "property": "Bader charges", "method": {"name": "r²SCAN+rVV10, with Bader's analysis of the density", "program": "our DFT code", "known_error": "In our tests on over 100 crystals, our DFT code's and VASP's mean charges of an element differed by 0.01 e in the median, and by about 0.3 e at most, in perchlorates, where our DFT code's match a calculation with all the electrons."}, "notes": ["A Bader charge is not an oxidation state: in a salt it's usually smaller, and in an alloy it also counts how the atoms share the space.", "Our own script averages the atoms' charges, and gives any maximum of the density on a bond between two like atoms of a non-metal or metalloid to those atoms.", "Electrons between the atoms, as in an electride, count as an atom's unless the density has a maximum there.", "The values leave out spin–orbit coupling."], "caution": "The crystal's structure or ground state is in some doubt; see the notes after the results.", "values": {"mean_charges_e": {"Rb": 0.88, "Ag": 0.75, "Pb": 1.4, "Cl": -0.65}, "mean_basin_volumes_Å3": {"Rb": 29.1, "Ag": 16.9, "Pb": 20.7, "Cl": 32.2}}, "structure": {"cell": {"a": 7.35, "b": 7.502, "c": 12.786, "beta": 124.83}, "sites": [["Rb", "4e", 0.2365, 0.0484, 0.7494], ["Ag", "2a", 0, 0, 0], ["Pb", "2d", 0.5, 0, 0.5], ["Cl", "4e", 0.1727, 0.215, 0.4695], ["Cl", "4e", 0.2574, 0.7046, 0.4715], ["Cl", "4e", 0.2995, 0.0045, 0.2432]], "relaxed_in": "r²SCAN+rVV10", "starting_structure": "a calculated one from the Open Quantum Materials Database"}, "ground_state": {"method": "r²SCAN+rVV10", "program": "our DFT code", "energy_above_hull_meV_per_atom": 28, "magnetic_order": "none"}, "notes_on_the_results": {"notes": ["The remaining notes are on the crystal's structure and ground state.", "In our runs, under 1% of the halogen-rich crystals that began from a measured structure were metals without moments. So the real crystal may distort, split its valences or take moments, and have a gap, though HSE06 seldom opened one in such a metal's own structure."]}, "run_times": {"this_property": ["Our DFT code, r²SCAN+rVV10 single point with Bader charges (20 atoms, 150 k-points): 16 s on 16 vCPUs (AMD EPYC)."]}}